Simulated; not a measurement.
{"formula": "C12H11Cl2N5O2", "space_group": "P-1", "property": "relaxed structure and formation energy", "method": {"name": "r²SCAN+rVV10", "program": "dft", "known_error": "On molecular and organic crystals with hydrogen in our tests, none with a Hubbard U, it put 14 formation energies 0.1 eV per atom below their measured enthalpies, and made volumes 5% too small, on average. Its competing phases and elements may have used any of our builds. Put on one zero, their energies agreed within 0.13 meV per atom in nine of ten, but about one magnetic run in fifty ended in another state."}, "notes": ["The hull is built from a list of measured and predicted phases of these elements, in the same method. Most of those were relaxed by a learned potential and then loosely by DFT, which in a few left the potential's cell as it was.", "The formation energy leaves out zero-point energy, which matters with so much hydrogen, and in our tests those of compounds rich in N–H bonds lay 0.06 to 0.19 eV per atom below their measured enthalpies.", "The cohesive energy is relative to free atoms, and not to free molecules.", "An organic compound can lie far above the hull and still keep, since its bonds change only over high barriers.", "The groups are judged by their atoms' distances, and leave out bonds to metals.", "A label such as C1 counts that element's sites, in the structure's order.", "The formation energy is relative to graphite, H₂ molecules, O₂ molecules, N₂ molecules and Cl₂ molecules.", "Our list of phases has no other structure of this formula, so none was compared.", "In a crystal of molecules, the gap in r²SCAN+rVV10 was typically 35 to 45% narrower than by G₀W₀ in our tests."], "structure": {"cell": {"a": 5.921, "b": 8.228, "c": 14.34, "alpha": 99.48, "beta": 101.34, "gamma": 93.6}, "sites": [["C", "2i", 0.0395, 0.1615, 0.3816], ["C", "2i", 0.0798, 0.909, 0.276], ["C", "2i", 0.1076, 0.1675, 0.6964], ["C", "2i", 0.1313, 0.8603, 0.9126], ["C", "2i", 0.1391, 0.6384, 0.1654], ["C", "2i", 0.1511, 0.9156, 0.5928], ["C", "2i", 0.1534, 0.0751, 0.3169], ["C", "2i", 0.2016, 0.8202, 0.2064], ["C", "2i", 0.2226, 0.0807, 0.6318], ["C", "2i", 0.3472, 0.115, 0.9083], ["C", "2i", 0.3978, 0.4069, 0.1646], ["C", "2i", 0.4391, 0.5371, 0.6882], ["H", "2i", 0.0394, 0.1169, 0.1254], ["H", "2i", 0.0278, 0.4049, 0.8221], ["H", "2i", 0.1528, 0.7291, 0.8952], ["H", "2i", 0.1294, 0.6181, 0.0876], ["H", "2i", 0.1691, 0.296, 0.7246], ["H", "2i", 0.1398, 0.8955, 0.9899], ["H", "2i", 0.3005, 0.1371, 0.2983], ["H", "2i", 0.3692, 0.1418, 0.6123], ["H", "2i", 0.3418, 0.3527, 0.0886], ["H", "2i", 0.3278, 0.5427, 0.6198], ["H", "2i", 0.3994, 0.8892, 0.8355], ["O", "2i", 0.2359, 0.2028, 0.9557], ["O", "2i", 0.4758, 0.8027, 0.121], ["N", "2i", 0.3162, 0.5415, 0.2073], ["N", "2i", 0.316, 0.9511, 0.8838], ["N", "2i", 0.3654, 0.9046, 0.183], ["N", "2i", 0.4191, 0.5796, 0.3021], ["N", "2i", 0.446, 0.647, 0.7707], ["Cl", "2i", 0.135, 0.3659, 0.4296], ["Cl", "2i", 0.2945, 0.8088, 0.5125]], "relaxed_in": "r²SCAN+rVV10", "before_relaxation": {"source": "a measured one from the Crystallography Open Database", "space_group": "P-1", "cell": {"a": 6.016, "b": 8.43, "c": 14.721, "alpha": 101.5, "beta": 100.06, "gamma": 93.98}, "sites": [["C", "2i", 0.0372, 0.1587, 0.3818], ["C", "2i", 0.0825, 0.9082, 0.2779], ["C", "2i", 0.1004, 0.1653, 0.6947], ["C", "2i", 0.1374, 0.8624, 0.9038], ["C", "2i", 0.1435, 0.6392, 0.1658], ["C", "2i", 0.1487, 0.9164, 0.5929], ["C", "2i", 0.1509, 0.072, 0.3178], ["C", "2i", 0.2051, 0.8192, 0.2082], ["C", "2i", 0.2155, 0.0786, 0.6311], ["C", "2i", 0.3497, 0.116, 0.9058], ["C", "2i", 0.3952, 0.4134, 0.1636], ["C", "2i", 0.4608, 0.5358, 0.6939], ["H", "2i", 0.0044, 0.0975, 0.1165], ["H", "2i", 0.0037, 0.3952, 0.822], ["H", "2i", 0.1316, 0.7499, 0.8734], ["H", "2i", 0.1327, 0.62, 0.0979], ["H", "2i", 0.1468, 0.2754, 0.7195], ["H", "2i", 0.1642, 0.8729, 0.971], ["H", "2i", 0.2747, 0.1238, 0.3012], ["H", "2i", 0.3387, 0.1304, 0.6141], ["H", "2i", 0.3562, 0.367, 0.0994], ["H", "2i", 0.3718, 0.5433, 0.6368], ["H", "2i", 0.409, 0.9066, 0.8457], ["O", "2i", 0.241, 0.2024, 0.9533], ["O", "2i", 0.4744, 0.8017, 0.1219], ["N", "2i", 0.3133, 0.5437, 0.2057], ["N", "2i", 0.3195, 0.956, 0.8787], ["N", "2i", 0.3652, 0.9037, 0.1859], ["N", "2i", 0.4045, 0.5785, 0.2991], ["N", "2i", 0.461, 0.6417, 0.7754], ["Cl", "2i", 0.1272, 0.3612, 0.4288], ["Cl", "2i", 0.2931, 0.8083, 0.5138]]}}, "values": {"formation_energy_eV_per_atom": -0.112, "energy_above_hull_meV_per_atom": 351, "cohesive_energy_eV_per_atom": 4.82, "band_gap_eV": 3.03, "gap_is_direct": false, "least_direct_gap_eV": 3.14, "density_g_per_cm3": 1.62, "volume_Å3_per_atom": 10.51, "magnetic_order": "none", "covalent_groups_of_non_metals_per_formula_unit": {"C12H11Cl2N5O2": 1}, "dimensions_of_bonding": 0, "is_polar": false, "nearest_neighbours_Å": {"H–N": 1.02, "C–H": 1.08, "C–O": 1.22, "C–N": 1.29, "C–C": 1.38, "C–Cl": 1.72}, "neighbours": {"C1 and C6": "2 C at 1.38 to 1.40 Å (119 to 121° apart) and 1 Cl at 1.72 Å", "C2": "3 C (2 at 1.40 and 1 at 1.47 Å)", "C3, C7 and C9": "1 H at 1.08 Å and 2 C at 1.38 to 1.40 Å (C–C–C 120 to 121°)", "C4": "3 H at 1.09 Å and 1 N at 1.45 Å", "C5": "2 H at 1.09 Å (108° apart), 1 N at 1.45 Å and 1 C at 1.51 Å (N–C–C 111°)", "C8": "1 N at 1.29 Å and 2 C at 1.47 and 1.51 Å", "C10": "2 O at 1.22 and 1.38 Å and 1 N at 1.33 Å", "C11 and C12": "1 H at 1.08 Å and 2 N at 1.32 to 1.36 Å (N–C–N 110 to 115°)", "H1, H2, H3, H4, H5, H6, H7, H8, H9 and H10": "1 C at 1.08 to 1.09 Å", "H11": "1 N at 1.02 Å, facing 1 N at 2.11 Å (N–H···N 142°)", "O1": "1 C at 1.22 Å", "O2": "1 C at 1.38 Å and 1 N at 1.40 Å (C–O–N 114°)", "N1": "2 C at 1.34 and 1.45 Å and 1 N at 1.35 Å", "N2": "1 H at 1.02 Å and 2 C at 1.33 and 1.45 Å (C–N–C 120°)", "N3": "1 C at 1.29 Å and 1 O at 1.40 Å (C–N–O 111°)", "N4": "1 C at 1.32 Å and 1 N at 1.35 Å (C–N–N 102°)", "N5": "2 C at 1.33 and 1.36 Å (103° apart)", "Cl1 and Cl2": "1 C at 1.72 Å"}, "lowest_mixture_of_other_formulas": [{"formula": "NH4Cl", "space_group": "P-43m", "share_of_atoms": 0.375, "formation_energy_eV_per_atom": -0.706, "structure_is_from": "the Materials Project"}, {"formula": "C", "share_of_atoms": 0.344}, {"formula": "NH4HCO3", "space_group": "Pccn", "share_of_atoms": 0.156, "formation_energy_eV_per_atom": -0.965, "structure_is_from": "the Materials Project"}, {"formula": "N2", "space_group": "P4_2/mnm", "share_of_atoms": 0.062, "formation_energy_eV_per_atom": -0.047, "structure_is_from": "the Materials Project"}, {"formula": "C3H3O3N3", "space_group": "C2/c", "share_of_atoms": 0.062, "formation_energy_eV_per_atom": -0.711, "structure_is_from": "the Materials Project"}], "energy_above_that_mixture_meV_per_atom": 351}, "measured": ["Measured at 294 K: a = 6.016 Å, b = 8.430 Å, c = 14.721 Å, α = 101.50°, β = 100.06° and γ = 93.98° (Acta Crystallographica E, 2007; COD 2214856). The relaxed volume is 6.1% smaller. In the measured cell, the relaxed fractional coordinates put every atom but H within 0.15 Å of its measured place, and every H within 0.41 Å. A measured place of H is often rough, above all where it was found with X-rays, which hardly see H and put it too near the atom that it is bonded to."], "notes_on_the_results": {"notes": ["DFT reaches this structure both by itself and after a learned potential has taken the relaxation's first steps. No distortion of lower symmetry was looked for, except any that an order of spins or orbitals brings, so the crystal may be unstable against one.", "Its volume ends 6% smaller than in the measured structure from which it began. The calculation leaves out thermal and zero-point expansion.", "The strongest bonds, judged by their lengths, form separate C₁₂H₁₁O₂N₅Cl₂ groups, and the shortest contact between those is H–O at 2.05 Å. Between atoms other than H it is N–N at 2.98 Å.", "No moments survive from a start with parallel spins.", "The band gap is indirect, from the zone-boundary point k = (0, 0.5, 0) to the zone-boundary point k = (0.5, 0, 0). The least direct gap lies at the zone-boundary point k = (0, 0.5, −0.5). Here k is in the reciprocal axes of the conventional cell."]}, "run_times": {"relaxation_and_ground_state": ["The learned potential PET-MAD, first guess at the structure, which DFT may not use (64 atoms): 37 s on 4 vCPUs (AMD EPYC).", "r²SCAN+rVV10 single point, 2 runs (64 atoms, 20 k-points, spin-polarised): 14 to 15 s each on 16 vCPUs (AMD EPYC).", "r²SCAN+rVV10 relaxation, 5 runs (64 atoms): from 8 s (20 k-points, 2 steps) to 55 s (12 k-points, 14 steps) on 16 vCPUs, summing to 2.5 min.", "r²SCAN+rVV10 single point with band energies, 2 runs (64 atoms, 20 k-points): 54 s (bands at 67 k-points) and 85 s (bands at 71 k-points) on 16 vCPUs (Intel Xeon).", "Together these used 88 vCPU-minutes."]}}